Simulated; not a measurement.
{"formula": "Ba5SrPd4", "space_group": "C2/m", "property": "relaxed structure and formation energy", "method": {"name": "r²SCAN", "program": "dft", "known_error": "On alloys and other crystals with few anions or none in our tests, it missed measured formation enthalpies by 0.05 eV per atom and volumes by 1.5% on average. Its competing phases and elements may have used any of our builds. Put on one zero, their energies agreed within 0.13 meV per atom in nine of ten, but about one magnetic run in fifty ended in another state."}, "notes": ["The hull is built from a list of measured and predicted phases of these elements, in the same method. Most of those were relaxed by a learned potential and then loosely by DFT, which in a few left the potential's cell as it was.", "In our tests the cohesive energies of 22 transition metals missed by 0.4 eV per atom on average, and a compound carries its elements' errors in proportion.", "The states at the Fermi level are averaged over about 0.1 eV.", "A label such as Ba1 counts that element's sites, in the structure's order.", "The formation energy is relative to bcc Ba, fcc Sr (ferromagnetic in r²SCAN, unlike the real metal; the moments lower that metal by about 8 meV per Sr atom) and fcc Pd (ferromagnetic in r²SCAN, unlike the real metal; the moments lower that metal by about 10 meV per Pd atom).", "Our list of phases has no other structure of this formula, so none was compared."], "caution": "Some of these results are doubtful; see the notes after them.", "values": {"formation_energy_eV_per_atom": -0.459, "energy_above_hull_meV_per_atom": 53, "cohesive_energy_eV_per_atom": 3.3, "band_gap_eV": 0.0, "states_at_fermi_level_per_eV_per_atom": 0.46, "unenhanced_sommerfeld_coefficient_mJ_per_K2_per_mol_of_atoms": 1.09, "density_g_per_cm3": 5.03, "volume_Å3_per_atom": 39.59, "magnetic_order": "ferromagnetic", "kind_of_order_is_decided_in_this_method": false, "net_moment_μB_per_formula_unit": 0.61, "dimensions_of_bonding": 3, "is_polar": false, "nearest_neighbours_Å": {"Ba–Pd": 3.08, "Sr–Pd": 3.22}, "neighbours": {"Ba1": "4 Pd at 3.21 Å [square]", "Ba2": "4 Pd (1 at 3.15, 2 at 3.16 and 1 at 3.23 Å)", "Ba3": "3 Pd (1 at 3.08 and 2 at 3.09 Å)", "Sr": "6 Pd at 3.22 Å [octahedron]", "Pd1": "5 Ba (2 at 3.09, 2 at 3.16 and 1 at 3.23 Å) and 1 Sr at 3.22 Å", "Pd2": "4 Ba (1 at 3.08, 1 at 3.15 and 2 at 3.21 Å) and 2 Sr at 3.22 Å"}, "lowest_mixture_of_other_formulas": [{"formula": "Ba2Pd", "space_group": "R3m", "share_of_atoms": 0.5, "formation_energy_eV_per_atom": -0.452, "structure_is_from": "OQMD"}, {"formula": "BaPd", "space_group": "P6_3/mmc", "share_of_atoms": 0.333, "formation_energy_eV_per_atom": -0.589, "structure_is_from": "the Materials Project"}, {"formula": "Sr3Pd2", "space_group": "R-3", "share_of_atoms": 0.167, "formation_energy_eV_per_atom": -0.538, "structure_is_by_analogy": true}], "energy_above_that_mixture_meV_per_atom": 53}, "structure": {"cell": {"a": 19.755, "b": 4.57, "c": 9.039, "beta": 104.01}, "sites": [["Ba", "2a", 0, 0, 0], ["Ba", "4i", 0.3357, 0, 0.6472], ["Ba", "4i", 0.3397, 0, 0.1784], ["Sr", "2c", 0, 0, 0.5], ["Pd", "4i", 0.1682, 0, 0.5955], ["Pd", "4i", 0.4996, 0, 0.7509]], "relaxed_in": "r²SCAN", "before_relaxation": {"source": "a calculated one from the Alexandria database", "space_group": "C2/m", "cell": {"a": 19.897, "b": 4.608, "c": 9.088, "beta": 104.01}, "sites": [["Ba", "2a", 0, 0, 0], ["Ba", "4i", 0.3346, 0, 0.6522], ["Ba", "4i", 0.3392, 0, 0.1783], ["Sr", "2c", 0, 0, 0.5], ["Pd", "4i", 0.167, 0, 0.5912], ["Pd", "4i", 0.4993, 0, 0.749]]}}, "notes_on_the_results": {"notes": ["DFT reaches this structure both by itself and after a learned potential has taken the relaxation's first steps. No distortion of lower symmetry was looked for, except any that an order of spins or orbitals brings, so the crystal may be unstable against one.", "The magnetic order is undecided, since no order with opposed spins was tried. DFT often gives a metal weak moments that the real one lacks, so this one's may not be real."]}, "run_times": {"relaxation_and_ground_state": ["The learned potential PET-MAD, first guess at the structure, which DFT may not use (10 atoms): 10 s on 4 vCPUs (AMD EPYC).", "r²SCAN single point, 3 runs (10 atoms): from 11 s (96 k-points, light settings) to 27 s (24 k-points, spin-polarised) on 4 vCPUs (AMD EPYC), summing to 59 s.", "r²SCAN single point, 2 runs (10 atoms, 96 k-points, spin-polarised, light settings): 15 to 34 s each on 16 vCPUs.", "r²SCAN relaxation, 4 runs (10 atoms): from 11 s (36 k-points, spin-polarised, 4 steps) to 46 s (240 k-points, spin-polarised, 2 steps) on 16 vCPUs (AMD EPYC), summing to 1.8 min.", "r²SCAN single point with band energies (10 atoms, 240 k-points, bands at 196 k-points, spin-polarised): 73 s on 16 vCPUs (Intel Xeon).", "Together these used 66 vCPU-minutes."]}}